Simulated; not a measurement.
{"formula": "WTe2", "space_group": "P-6m2", "property": "effective masses", "method": {"name": "r²SCAN+rVV10 without spin–orbit coupling or phonons, as the bare bands' conductivity masses, averaged over each edge's carriers at 300 K", "program": "The DFT code and BoltzTraP2 26.3.1", "known_error": "In our tests against HSE06 with spin–orbit coupling, r²SCAN's mean masses were 8% off for the electrons of 12 semiconductors and 13% off for the holes of nine, which were mostly too light."}, "notes": ["A carrier's mass is the harmonic mean over directions.", "The distance to the next band is the least at one k-point, among the states within 0.1 eV of the edge.", "Spin–orbit coupling on its heavy atoms can change the masses markedly.", "Coordinates of k are in the reciprocal axes of the conventional cell.", "The remaining notes are on the crystal's structure and ground state.", "Without spin–orbit coupling, a narrow gap in r²SCAN+rVV10 of a compound of Sb, Te, Hg or Tl can be too wide as well as too narrow.", "With spin–orbit coupling a gap in r²SCAN+rVV10 is usually too narrow, so it needn't be nearer the real one than the gap without."], "caution": "Some of these results are doubtful; see the notes after them.", "values": {"electron_mass_mₑ": 0.54, "electron_masses_by_direction_mₑ": {"in the ab plane": 0.44, "along c": 0.99}, "electron_density_of_states_mass_mₑ": 2.5, "effective_density_of_conduction_states_at_300_K_per_cm3": 9.7e+19, "conduction_bottom_at": "near k = (0.21, 0.18, 0)", "distance_to_the_next_conduction_band_eV": 0.73, "hole_mass_mₑ": 0.65, "hole_masses_by_direction_mₑ": {"in the ab plane": 0.46, "along c": 3.7}, "hole_density_of_states_mass_mₑ": 1.3, "effective_density_of_valence_states_at_300_K_per_cm3": 3.7e+19, "valence_top_at": "H", "distance_to_the_next_valence_band_eV": 1.68}, "structure": {"cell": {"a": 3.535, "c": 7.843}, "sites": [["W", "1a", 0, 0, 0], ["Te", "2h", "1/3", "2/3", 0.2296]], "relaxed_in": "r²SCAN+rVV10", "starting_structure": "a calculated one from the Alexandria database"}, "ground_state": {"method": "r²SCAN+rVV10", "program": "dft", "energy_above_hull_meV_per_atom": 65, "magnetic_order": "none"}, "notes_on_the_results": {"notes": ["HSE06 puts the conduction bottom at H, so the electrons' masses may differ from these.", "The remaining notes are on the crystal's structure and ground state.", "The crystal lies 65 meV per atom above another structure of this formula, one from the Materials Project in space group Pmn2_1."]}, "run_times": {"this_property": ["r²SCAN+rVV10 single point with band energies, 6 runs (3 atoms, 147 k-points): from 5 s (bands at 1 k-point) to 10 s (bands at 320 k-points) on 4 vCPUs (AMD EPYC), summing to 47 s.", "BoltzTraP2, band interpolation and Boltzmann transport (3 atoms, 2 bands, 455 irreducible k-points): 8 s on 4 vCPUs (AMD EPYC).", "Together these used 3.7 vCPU-minutes."]}}